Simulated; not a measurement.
{"formula": "Y2NiZn5", "space_group": "Cmcm", "property": "plasma frequency and Fermi velocity", "method": {"name": "r²SCAN", "program": "The DFT code and BoltzTraP2 26.3.1", "known_error": "In our tests on 28 metals, its plasma frequencies missed the measured ones by 13% in the median and were mostly too high, most of all in the magnets Fe and FeSn, at 1.7 and 2.6 times the measured."}, "notes": ["BoltzTraP2 interpolated the bands from 918 irreducible k-points. The sums over the Fermi surface are at 300 K, without spin–orbit coupling. The plasma frequency is Drude's, unscreened. All electrons are taken to have one mean free path λ, which isn't calculated. Correlations that make electrons heavier are left out."], "values": {"plasma_frequency_eV": 3.7, "rms_fermi_velocity_1e5_m_per_s": 4.49, "resistivity_times_mean_free_path_1e-16_ohm_m2": 16.9, "lowest_plasma_frequency_eV": 2.57, "highest_plasma_frequency_eV": 4.74, "resistivity_times_mean_free_path_along_best_axis_1e-16_ohm_m2": 10.6, "resistivity_times_mean_free_path_along_worst_axis_1e-16_ohm_m2": 33.4}, "structure": {"cell": {"a": 4.143, "b": 15.735, "c": 8.785}, "sites": [["Y", "4a", 0, 0, 0], ["Y", "4c", 0, 0.1884, 0.25], ["Ni", "4c", 0, 0.5551, 0.25], ["Zn", "4c", 0, 0.402, 0.25], ["Zn", "8f", 0, 0.1913, 0.6077], ["Zn", "8f", 0, 0.3549, 0.5229]], "relaxed_in": "r²SCAN", "starting_structure": "a calculated one from the Alexandria database"}, "ground_state": {"method": "r²SCAN", "program": "dft", "energy_above_hull_meV_per_atom": 76, "magnetic_order": "none"}, "notes_on_the_results": {"notes": ["The plasma frequency is 4.74 eV along a, 3.47 along c and 2.57 along b, with a root mean square of 3.70. On their own k-mesh, these sums have 0.46 states per eV and atom at the Fermi level.", "The resistivity times λ is 10.6 × 10⁻¹⁶ Ω m² along a, 18.9 along c and 33.4 along b, with a harmonic mean of 16.9."]}, "run_times": {"this_property": ["r²SCAN single point with band energies, 7 runs (16 atoms, 192 k-points): from 19 s (bands at 168 k-points) to 2.8 min (bands at 918 k-points) on 16 vCPUs, summing to 6.4 min.", "BoltzTraP2, band interpolation and Boltzmann transport, 4 runs (16 atoms, 11 bands): from 3 s (168 irreducible k-points) to 6 s (918 irreducible k-points) on 4 vCPUs (Intel Xeon), summing to 16 s.", "Together these used 1.7 vCPU-hours."]}}